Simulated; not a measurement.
{"what": "The least recoil energy that knocks HfF off a surface, as in sputtering and in the ion step of plasma atomic layer etching", "surface": "fluorinated monoclinic HfO₂(-111), with 18.3 F per nm², then modified (O replaced by 2 F: 3 in the cell, or 2.3 per nm²)", "kick": "It's given to the group HfF, led by its Hf, along the outward normal. All its atoms get the same velocity, whereas a real collision usually hits one. Of a recoil of the Hf alone, only 90% would be the motion of the group as a whole, so its threshold could be quite different.", "series": "Other records change the material, its ending, the modifier, its coverage, the kicked atoms or the angle.", "method": "Born–Oppenheimer molecular dynamics in plane-wave PAW DFT, with r²SCAN in VASP, a cutoff of 400 eV and no dipole correction. It has Γ alone, Gaussian smearing of 0.08 eV, whose free energy it follows, and the PAW files F, Hf_pv and O.", "search": "The kicked atoms are given one common velocity, and the rest start still, at 0 K. Velocity Verlet moves them on VASP's forces, with no thermostat and a time step that keeps each move under about 0.1 Å. As bonds stretch, the electrons are solved again from spin-polarised starts, and a lower state is taken. A trial near the threshold then goes back to about where that state became the lower. The energy that it still gains is added to the outward motion of the kicked atoms and their ligands. A trial ends once the leading atom has turned back, or has come clear, with whatever it carries, by 2.5 Å more than the covalent radii's sum and at least 4 Å, or by 0.8 Å less once it's over the whole slab and pulled by under 0.2 eV/Å. One that does neither in 1.6 ps or 700 steps, or that nears the slab's next image, counts as not leaving. One that is clear counts as leaving if it has energy to spare. That is its kinetic energy along the normal, less the binding that remains and the numerical drift of the total energy, of which a hot molecule, or one with atoms that weren't kicked, is charged only its rise's share. The binding comes from the slab and the fragment calculated apart, each neutral and as it stands. Kicks are tried until one that takes it off and one that doesn't lie within 6%. That assumes that a stronger kick never does less, which can fail where the atom runs into others or can take them with it. Where that seemed likely, a weaker kick was tried too.", "limits": "This is one site and one direction, and counts only the first flight. What leaves is taken to be neutral, and the electrons stay in their lowest state that was found. Their total spin is free to change, which a real flight may be too quick for, and would then cost more. There are no vibrations, which would spread the threshold, and no spin–orbit coupling, which would lower it for a heavy open-shell atom. It isn't the ion energy at which sputtering begins, since an ion passes on only part of its energy, and that has to be turned outwards.", "check_against_measurements": "Three thresholds in r²SCAN were checked against electron-beam damage. A threshold's largest part is the energy to free an atom, which was checked by 24 elements' cohesive energies, without zero-point or spin–orbit terms. In r²SCAN those are a mean of 0.36 eV (6%) off, and the differences between elements 0.51 eV (25%), of which 94% have the right sign. The three thresholds meet the marks that were set beforehand, and those differences miss theirs, of 20%. Neither check has a surface of this sort, so it's unchecked.", "slab": "Hf₃₆F₅₄O₄₅, over 131 Å². The slab was cut from the bulk crystal, with 3 trilayers, of which the lowest is held. Some of the top layer's O were each exchanged for two F, at places that were sought with the learned potential PET-MAD and ranked in r²SCAN+rVV10. That layer is an oxyfluoride, with about a quarter of the F below the surface. Its back has the same ending, which is held too. The modified layer is the lowest, in r²SCAN+rVV10 in our DFT code, of those that learned potentials proposed after 9,015 trial structures. A plasma leaves a layer that is less ordered, and often thicker. A search found a rearranged form of the unmodified surface that r²SCAN+rVV10 puts 1.99 eV a cell lower, which wasn't used. Its lattice is r²SCAN+rVV10's, from our DFT code. Its free atoms were relaxed in r²SCAN in VASP, to a largest force of 0.04 eV/Å.", "threshold_in_r²SCAN": {"eV": 11.8, "between_eV": [11.3, 11.92], "found": "where the spare energy vanishes, by interpolation", "the_Hf_leaves_just_above_it_as": "HfF₃"}, "the_kicked_atoms": {"about": "In r²SCAN, before the kick. Bonds are judged by distance, up to 1.25 times the covalent radii's sum, but none is counted between a compound's cations, and only one for an H on a non-metal. Bader's charges scatter by about 0.1 e between like atoms.", "kicked_mass_Da": 197.5, "depth_of_the_Hf_under_the_highest_atom_Å": 2.01, "bonds_to_the_rest_Å": {"Hf–F": [2.04, 2.08, 2.1, 2.22], "Hf–O": [1.97]}, "bonds_within_the_group_Å": {"Hf–F": [1.86]}, "Bader_charges_e": {"the_kicked_Hf": 2.73, "the_whole_group": 2.09, "mean_of_the_atoms_that_hold_it": {"F": -0.72, "O": -1.27}}, "the_slab's_gap_on_these_k_points_eV": 4.97}, "frozen_removal_energy": {"about": "The energy to take the kicked atoms far away with every atom frozen, theirs and the slab's, as single points on the r²SCAN structure. The slab and the free atoms are each neutral, and each the lowest that a few starting spins led to. The other methods start from r²SCAN's electronic states, and only rVV10 has long-range dispersion. Nothing relaxes, so it's more than a desorption energy.", "eV": {"r²SCAN": 20.79, "r²SCAN+rVV10": 21.05, "PBEsol": 20.26, "RPBE": 18.38, "HSE06": 21.14}, "the_methods": "agree that it costs energy", "spread_eV": 2.76, "spread_%_of_r²SCAN's": 13.3, "moments_in_r²SCAN_μB": {"free HfF": 1, "the slab that is left": 3.0}}, "trials_in_r²SCAN": [{"kick_eV": 11.3, "outcome": "HfF₃ comes clear, but would fall back", "after_fs": 267, "steps_calculated": 91, "highest_rise_of_the_group's_centre_Å": 3.54, "binding_that_remains_eV": 1.23, "spare_eV": -0.73, "gained_by_changes_of_spin_state_eV": 0.03, "drift_of_the_total_energy_%_of_the_kick": 4.0}, {"kick_eV": 11.92, "outcome": "HfF₃ leaves", "after_fs": 252, "steps_calculated": 86, "highest_rise_of_the_group's_centre_Å": 3.85, "kinetic_energy_along_the_normal_eV": 1.21, "binding_that_remains_eV": 0.92, "spare_eV": 0.12, "gained_by_changes_of_spin_state_eV": 0.03, "drift_of_the_total_energy_%_of_the_kick": 2.7}, {"kick_eV": 13.96, "outcome": "HfF₃ leaves", "after_fs": 209, "steps_calculated": 73, "highest_rise_of_the_group's_centre_Å": 4.29, "kinetic_energy_along_the_normal_eV": 2.88, "binding_that_remains_eV": 0.93, "spare_eV": 1.75, "gained_by_changes_of_spin_state_eV": 0.02, "drift_of_the_total_energy_%_of_the_kick": 2.2}, {"kick_eV": 17.64, "outcome": "HfF₃ leaves", "after_fs": 146, "steps_calculated": 57, "highest_rise_of_the_group's_centre_Å": 3.95, "kinetic_energy_along_the_normal_eV": 6.31, "binding_that_remains_eV": 1.74, "spare_eV": 4.32, "gained_by_changes_of_spin_state_eV": 0.03, "drift_of_the_total_energy_%_of_the_kick": 1.8}, {"kick_eV": 29.4, "outcome": "HfF₃ leaves", "after_fs": 110, "steps_calculated": 65, "highest_rise_of_the_group's_centre_Å": 4.55, "kinetic_energy_along_the_normal_eV": 17.11, "binding_that_remains_eV": 0.36, "spare_eV": 16.67, "gained_by_changes_of_spin_state_eV": 0.01, "drift_of_the_total_energy_%_of_the_kick": 0.4}], "the_slowest_flight_that_left": {"about": "In r²SCAN, after the kick of 11.92 eV. The rise, the kinetic energy and the pull are along the normal, for the centre of mass of the kicked atoms with any ligands that hung on them, less any that have broken away. Their moment is that within the PAW spheres, which hold only part of it.", "columns": ["fs", "rise_Å", "kinetic_energy_eV", "the_cell's_potential_energy_eV", "pull_back_eV_per_Å", "moment_μB"], "rows": [[15.87, 0.52, 9.78, 1.97, 6.55, 0.0], [35.54, 1.06, 5.75, 5.3, 7.78, 0.0], [59.54, 1.53, 2.74, 6.68, 4.21, 0.0], [92.54, 2.0, 1.73, 7.84, 0.42, 0.0], [131.54, 2.51, 1.74, 8.51, 0.0, 0.0], [170.54, 3.01, 1.56, 9.17, 1.24, 0.0], [215.53, 3.51, 1.09, 9.43, 1.26, 0.2]], "hardest_pull_eV_per_Å": 7.86, "at_a_rise_of_Å": 0.92, "as_HfF₃_comes_clear": {"angle_from_the_normal_deg": 17, "kinetic_energy_of_its_sideways_motion_eV": 0.11, "kinetic_energy_of_its_rotation_and_vibration_eV": 0.24, "kinetic_energy_of_the_slab_eV": 1.32, "largest_move_of_an_atom_of_the_slab_Å": 1.21}}, "tests_of_the_method": {"The frozen removal energy in r²SCAN on a shifted 2×2 mesh": {"eV": 20.78, "difference_eV": 0.0, "difference_%": 0.0}}, "structure": {"about": "In Å, with atoms counted from 0.", "cell": [[11.87, 0.0, 0.0], [-4.945, 11.033, 0.0], [0.0, 0.0, 27.4]], "symbols": ["F", "F", "F", "F", "F", "F", "F", "F", "F", "F", "F", "F", "F", "F", "F", "F", "F", "F", "Hf", "Hf", "Hf", "O", "O", "O", "Hf", "Hf", "Hf", "Hf", "Hf", "Hf", "F", "F", "F", "Hf", "Hf", "Hf", "F", "F", "F", "O", "O", "O", "O", "O", "O", "O", "O", "O", "O", "O", "O", "O", "O", "O", "O", "O", "O", "Hf", "Hf", "Hf", "O", "O", "O", "Hf", "Hf", "Hf", "Hf", "Hf", "Hf", "O", "O", "O", "Hf", "Hf", "Hf", "O", "O", "O", "O", "O", "O", "O", "O", "O", "O", "O", "O", "O", "O", "O", "O", "F", "F", "F", "Hf", "Hf", "Hf", "F", "F", "F", "Hf", "Hf", "Hf", "Hf", "Hf", "Hf", "O", "Hf", "Hf", "Hf", "F", "F", "F", "F", "F", "F", "F", "F", "F", "F", "F", "F", "F", "F", "F", "F", "F", "F", "F", "F", "F", "F", "O", "F", "F"], "positions": [[-1.868, 9.308, 2.0], [3.736, 5.632, 2.0], [9.338, 1.95, 2.002], [0.893, 5.012, 2.549], [6.496, 1.331, 2.55], [7.156, 8.689, 2.55], [2.478, 2.904, 2.79], [3.136, 10.257, 2.793], [8.741, 6.584, 2.793], [-0.059, 2.375, 2.91], [6.208, 6.051, 2.912], [0.603, 9.726, 2.913], [7.902, 3.656, 3.112], [2.297, 7.333, 3.113], [-3.308, 11.009, 3.113], [10.588, 0.273, 3.436], [4.982, 3.952, 3.436], [-0.624, 7.63, 3.437], [-1.566, 9.832, 3.786], [9.644, 2.478, 3.787], [4.039, 6.155, 3.787], [4.238, 0.622, 3.831], [-1.368, 4.301, 3.831], [4.898, 7.978, 3.832], [0.721, 3.875, 4.045], [6.986, 7.552, 4.046], [6.326, 0.195, 4.047], [3.796, 2.488, 4.232], [4.457, 9.844, 4.234], [-1.809, 6.166, 4.234], [2.743, 4.551, 4.499], [8.348, 0.873, 4.5], [-2.862, 8.229, 4.502], [1.144, 7.705, 4.713], [6.749, 4.027, 4.713], [0.484, 0.349, 4.714], [1.806, 2.053, 4.871], [8.072, 5.729, 4.874], [2.467, 9.407, 4.875], [5.873, 2.157, 4.941], [0.267, 5.835, 4.941], [6.533, 9.512, 4.942], [-0.677, 2.062, 5.205], [5.588, 5.74, 5.205], [-0.017, 9.419, 5.206], [8.494, 3.226, 5.455], [2.889, 6.904, 5.455], [-2.716, 10.583, 5.456], [4.452, 10.245, 6.182], [3.818, 2.883, 6.177], [-1.799, 6.572, 6.168], [6.614, 0.171, 6.518], [1.003, 3.86, 6.513], [7.255, 7.559, 6.524], [0.866, 7.609, 6.794], [0.215, 0.274, 6.8], [6.479, 3.926, 6.809], [5.532, 1.939, 7.054], [6.141, 9.338, 7.082], [-0.099, 5.624, 7.035], [4.232, 0.408, 7.265], [4.875, 7.764, 7.299], [-1.387, 4.079, 7.256], [0.358, 9.636, 7.36], [5.966, 5.968, 7.328], [-0.298, 2.296, 7.35], [-2.664, 10.848, 7.461], [2.929, 7.167, 7.501], [8.532, 3.466, 7.494], [-1.585, 9.012, 7.546], [9.625, 1.667, 7.554], [4.03, 5.347, 7.548], [8.337, 0.096, 7.772], [2.741, 3.805, 7.754], [-2.891, 7.486, 7.737], [2.416, 9.16, 8.088], [1.816, 1.823, 8.023], [8.039, 5.525, 8.01], [7.239, 1.919, 8.32], [-3.982, 9.333, 8.285], [1.635, 5.614, 8.248], [5.106, 10.203, 8.643], [0.373, 9.971, 9.385], [-0.213, 2.609, 9.377], [6.006, 6.228, 9.375], [2.649, -0.099, 9.522], [8.907, 3.684, 9.557], [3.285, 7.218, 9.647], [3.054, 10.971, 9.905], [2.281, 3.732, 9.769], [-3.318, 7.436, 9.786], [0.099, 0.08, 10.054], [6.581, 3.8, 10.444], [0.755, 7.41, 9.753], [1.968, 8.987, 10.21], [7.863, 5.497, 10.121], [1.644, 1.785, 10.122], [3.478, 1.887, 11.024], [6.224, 8.759, 10.556], [-0.034, 4.991, 10.382], [0.889, 3.422, 13.869], [5.018, 10.679, 10.577], [-4.053, 11.036, 13.387], [-3.472, 9.378, 10.449], [7.638, 2.005, 10.663], [1.887, 5.662, 10.461], [9.731, 1.562, 10.84], [-1.407, 3.497, 10.913], [4.948, 7.011, 10.97], [-0.701, 10.97, 11.064], [-2.286, 5.45, 11.196], [3.9, 9.069, 11.277], [1.034, 9.845, 11.743], [0.523, 2.417, 11.761], [6.784, 6.189, 11.698], [8.566, 3.371, 11.955], [2.004, 7.335, 11.731], [5.712, 1.266, 10.515], [5.979, 10.678, 12.445], [7.448, 1.112, 12.325], [1.531, 4.741, 12.299], [4.877, 7.333, 12.828], [-0.885, 3.983, 12.837], [4.219, 0.063, 12.947], [2.436, 4.159, 14.627], [-3.967, 9.043, 12.406], [-1.574, 9.058, 11.114], [4.476, 2.818, 8.573], [-0.084, 3.87, 15.394], [3.844, 5.354, 11.234], [-1.228, 6.431, 8.547], [-3.474, 10.086, 14.882], [8.805, 11.176, 11.688], [-5.216, 12.564, 14.06], [2.042, 1.688, 13.821]], "held_atoms": [0, 1, 2, 3, 4, 5, 6, 7, 8, 9, 10, 11, 12, 13, 14, 15, 16, 17, 18, 19, 20, 21, 22, 23, 24, 25, 26, 27, 28, 29, 30, 31, 32, 33, 34, 35, 36, 37, 38, 39, 40, 41, 42, 43, 44, 45, 46, 47], "kicked_atoms": [102, 131], "direction_of_the_kick": [0, 0, 1], "moves_of_over_0.2_Å_by_the_end_of_the_trial_at_11.92_eV": {"O 85": [0.17, 0.09, 0.07], "F 91": [0.08, -0.03, 0.26], "F 97": [-0.02, 0.05, 0.31], "F 98": [0.04, -0.08, 0.42], "F 99": [0.04, 0.02, 0.26], "Hf 100": [0.25, 0.3, -0.25], "Hf 102": [0.04, -0.37, 3.85], "Hf 103": [-0.02, -0.27, 0.81], "Hf 109": [0.0, -0.02, 0.22], "F 113": [0.58, 0.46, 0.1], "F 116": [-0.14, 0.14, -0.1], "F 118": [-0.25, -0.01, 0.09], "F 120": [0.0, 0.64, 0.48], "F 121": [-0.17, -0.17, 0.1], "F 123": [0.15, 0.25, 0.16], "F 124": [0.42, -1.03, -0.48], "F 125": [0.22, -0.55, 0.56], "F 126": [0.09, -0.11, 0.3], "F 128": [0.46, -0.07, -0.04], "F 131": [-0.35, -0.57, 3.82], "O 132": [0.23, -0.15, 0.04], "F 133": [-0.4, -1.96, 2.3], "F 134": [-0.33, -0.35, 3.36]}}, "run_times": ["r²SCAN relaxation in VASP (135 atoms): 1,688 s on 32 vCPUs (AMD EPYC).", "single point in VASP (r²SCAN), 9 runs (131 to 135 atoms): 143 to 2,978 s each on 32 vCPUs (AMD EPYC, Intel Xeon).", "single points of a free atom or molecule in VASP, in several spin states (r²SCAN), 6 runs (2 to 4 atoms): 88 to 299 s each on 16 vCPUs (AMD EPYC, Intel Xeon).", "a leg of a r²SCAN trajectory in VASP, 19 runs (135 atoms): 1,590 to 5,595 s each on 32 vCPUs (AMD EPYC, Intel Xeon).", "single points in VASP (r²SCAN, r²SCAN+rVV10, PBEsol, RPBE), 2 runs (133 to 135 atoms): 415 to 1,599 s each on 32 vCPUs (Intel Xeon).", "single points of a free atom or molecule in VASP, in several spin states (r²SCAN, r²SCAN+rVV10, PBEsol, RPBE) (2 atoms): 172 s on 16 vCPUs (AMD EPYC).", "r²SCAN single point in VASP, with Bader's charges by critic2 (135 atoms): 216 s on 32 vCPUs (Intel Xeon).", "single points in VASP (r²SCAN, HSE06), 2 runs (133 to 135 atoms): 1,444 to 4,935 s each on 32 vCPUs (AMD EPYC).", "single points of a free atom or molecule in VASP, in several spin states (r²SCAN, HSE06) (2 atoms): 326 s on 16 vCPUs (AMD EPYC)."]}